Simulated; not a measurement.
{"property": "formation energy and charge levels of a defect in a 2D semiconductor or insulator", "host": "monolayer WSi₂N₄ (MoSi₂N₄ type (α₁))", "formula": "WSi2N4", "defect": "C on an inner site of N", "symbol": "C_N(inner)", "series": ["Atoms on an inner site of N, in monolayer WSi₂N₄, with what is put in changing", "Monolayers with C on the site of an anion, with the host changing"], "method": "Plane-wave PAW DFT in our DFT code, on a free-standing monolayer that repeats only in its plane, with no symmetry and no vibrations. r²SCAN+rVV10 made 59 rough relaxations in a cell of 112 sites at one k-point, from different sites, remade bonds, random moves and net spins, and from the lowest neutral shapes among 120 relaxations in the learned potential PET-MAD and in another. r²SCAN+rVV10 relaxed the lowest few at each charge in the main cell of 252 sites at Γ, and HSE06, which has no dispersion here, relaxed the lowest few of those, and each charge's shape at the next. r²SCAN+rVV10 also tried HSE06's lowest. rev-vdW-DF2 relaxed only r²SCAN+rVV10's lowest, or failing that HSE06's. Each of these three functionals has its own lattice, which is held. Forces were brought under 0.025 eV/Å. The charges from −2 to +2 were tried. The screened hybrid is a single point on HSE06's structure. It is r²SCAN with a share of exact exchange that follows the sheet's calculated screening, from 11% at short range to 100% at long range. Spin–orbit coupling is only in the values that name it, which are single points with any moment along the normal. Each listed charge's lowest state in the main cell was tested by our DFT code's search for lower electronic states. A charged cell is corrected to a lone defect by our own form of the dielectric-slab correction (after Komsa and others, Phys. Rev. X 4, 031044), with r²SCAN+rVV10's static polarisabilities and the far atoms' potentials.", "lab_check_and_known_error": "This kind missed its lab check for levels, sites and ionisation energies, and passed it for the type of doping. The levels were measured by tunnelling in Mo and W dichalcogenides on substrates, while these sheets are free, and are themselves uncertain by 0.1 to 0.35 eV. With spin–orbit shifts added, HSE06's one-electron levels missed 21 measured depths by 0.30 eV on average (14% of the gap, against a mark of 10%), mostly by being shallower, and ordered 87% of clearly different pairs rightly. Its charge transition levels missed 12 by 0.29 eV (15%), the screened hybrid's by 0.27 (14%), and both ordered only 55% rightly. HSE06 had the measured type of doping in 24 of 26 cases, and the site, shape or spin in 10 of 14, some of them measured on thicker crystals, and two hosts' ionisation energies missed by 3% on average. Before doubtful measurements were set aside those were 25 of 29, 10 of 15 and, for three hosts, 6%. No formation energy was checked against a measurement. In r²SCAN+rVV10, and mostly in Mo and W dichalcogenides, a cell about twice as large moved formation energies and levels by 0.02 eV on average (under 1% of the mean energy or gap), though a shallow carrier's can move by 0.2. In that functional VASP repeated 49 formation energies to 0.02 eV on average (0.7% of their mean size), and 99 levels to under 0.01 eV (0.3% of the gap). In 59 cases from across this kind, a search with three times the starts found an HSE06 state that was over 0.1 eV lower (4% of a typical gap) at 10 of 195 charges, by up to 0.85 eV, though at none in a Mo or W dichalcogenide.", "definitions": "A defect counts as named while its guests stay near their sites and no other atom leaves its own by most of a bond. Other defects of the same atoms, such as swaps, weren't searched in full. Charge transition levels are thermodynamic, between the lowest shapes and spins found at each charge, and include the weakly screened energy of charging a sheet in vacuum. Of the band gaps, only the screened hybrid's and G₀W₀'s have that energy too, so a level just beyond another method's edge (a negative depth) can be inside a free sheet's gap. The screened hybrid's depths can be a few tenths of an eV too large, as its gap is mostly wider than G₀W₀'s and lacks spin–orbit coupling. A substrate or a dielectric would narrow the gap, and make donors and acceptors shallower. A carrier spreads over the cell if its mean weight on the outer half of the atoms is over 60% of that on all. A charge that is only such a carrier isn't counted, and a method that doesn't hold a charge has no value for its levels. A defect that is positive at mid-gap acts as a donor, and one that is negative as an acceptor, while a neutral one may still be a deep trap. There two charges are given where a level lies within 0.1 eV, and a neutral defect's spread carrier counts as given up. The screening length is 2π times the in-plane polarisability. One-electron levels are Kohn–Sham eigenvalues above that method's valence band, aligned by the far atoms with no charge correction. They're among the ten bands on either side of the last filled one, less those that spread over the cell. Without spin or spin–orbit coupling each holds two electrons. HSE06's solid reservoirs have r²SCAN+rVV10's cells, which are scaled to its own minimum unless they hold layers, chains or molecules. In a limit that is rich in one of the host's elements, the monolayer sets the other's, and no further compound is considered. A method in which the monolayer is unstable against its elements has no such limits. Heights count from the bent sheet, and nearest atoms are in Å from the defect's middle, with z along the normal. Moments are Hirshfeld's. A small v is a vacancy.", "notes": ["At the charge +2, r²SCAN+rVV10 didn't hold a further hole at the defect.", "At the charge +1, r²SCAN+rVV10 didn't hold a further hole at the defect.", "At the charge -2, r²SCAN+rVV10 didn't hold a further electron at the defect."], "host_values": {"lattice_constants_Å": {"HSE06": [2.889], "r²SCAN+rVV10": [2.892], "rev-vdW-DF2": [2.907]}, "bonds_in_HSE06_Å": {"Si–N": [1.73, 1.74], "W–N": [2.08]}, "band_gap_eV": {"HSE06": 2.64, "screened hybrid": 3.26, "r²SCAN+rVV10": 2.24, "rev-vdW-DF2": 2.08, "r²SCAN+rVV10 with spin–orbit coupling": 2.23, "G₀W₀ from r²SCAN, on HSE06's structure": 3.07}, "valence_band_from_the_vacuum_eV": {"HSE06": -5.48, "screened hybrid": -5.79, "r²SCAN+rVV10": -5.22, "rev-vdW-DF2": -5.35, "r²SCAN+rVV10 with spin–orbit coupling": -5.22}, "static_screening_length_in_r²SCAN+rVV10_Å": 46.8, "formation_energy_eV_per_formula_unit": {"HSE06": -7.08, "r²SCAN+rVV10": -7.95, "rev-vdW-DF2": -7.24}}, "formation_energy_when_neutral_eV": {"caution": "Some of these results are doubtful; see the notes after them.", "from graphite and N₂ gas": {"HSE06": 3.02, "r²SCAN+rVV10": 3.06, "rev-vdW-DF2": 2.86}, "notes_on_the_results": {"caution": ["A carrier spreads over the cell, so this value depends on the cell's size. In r²SCAN+rVV10 it moves by +0.10 eV from Γ to the zone's boundary."]}}, "charge_with_the_Fermi_level_at_mid_gap": {"HSE06": "-1", "screened hybrid": "-1", "r²SCAN+rVV10": "-1", "rev-vdW-DF2": "-1"}, "charges_stable_within_the_gap": {"HSE06": [0, -1], "screened hybrid": [0, -1]}, "charge_transition_levels": [{"transition": "(0/-1)", "caution": "Some of these results are doubtful; see the notes after them.", "from_the_vacuum_eV": {"HSE06": -4.98, "screened hybrid": -4.93, "r²SCAN+rVV10": -4.78, "rev-vdW-DF2": -4.92, "r²SCAN+rVV10 with spin–orbit coupling": -4.78}, "above_the_valence_band_eV": {"HSE06": 0.5, "screened hybrid": 0.87, "r²SCAN+rVV10": 0.43, "rev-vdW-DF2": 0.42, "r²SCAN+rVV10 with spin–orbit coupling": 0.44}, "below_the_conduction_band_eV": {"HSE06": 2.13, "screened hybrid": 2.39, "r²SCAN+rVV10": 1.81, "rev-vdW-DF2": 1.66, "r²SCAN+rVV10 with spin–orbit coupling": 1.79}, "notes_on_the_results": {"caution": ["A carrier spreads over the cell, so this is a shallow, band-like level whose depth is mostly set by the cell's size, above all in the screened hybrid. In r²SCAN+rVV10 it moves by -0.10 eV from Γ to the zone's boundary."]}}], "agreement_of_the_methods": "HSE06, r²SCAN+rVV10 and rev-vdW-DF2 agree on the sign of the formation energy from the elements, and span 0.20 eV, or 7% of the largest. HSE06, screened hybrid, r²SCAN+rVV10 and rev-vdW-DF2 agree on its charge at mid-gap. From the vacuum, the 4 functionals' (0/-1) levels span 0.20 eV, or 8% of HSE06's gap.", "states": [{"charge": 0, "method": "HSE06", "net_spin_μB": 1, "structure": "One C lies on a site of N, with 1 Si at 1.78 Å and 3 W at 2.07 Å. From it, that site's other neighbours are 1 N at 2.48 Å.", "largest_moments_μB": ["W 0.05", "W 0.05", "W 0.05"], "Bader_charges_e": ["C -1.82"], "holes_spread_over_the_cell": 1, "one_electron_levels_in_the_gap_eV": {"HSE06": [], "r²SCAN+rVV10 with spin–orbit coupling": []}, "nearest_atoms": ["C 0.00 0.00 1.23", "Si 0.00 0.00 3.01", "W 0.00 -1.67 0.00", "W -1.45 0.83 0.00", "W 1.44 0.83 0.00", "N 0.00 0.00 -1.25", "N 1.46 -0.84 3.51", "N 0.00 1.69 3.52", "N -1.46 -0.84 3.52", "N -1.45 2.51 1.24", "N 1.45 -2.51 1.24", "N 2.90 0.00 1.24", "N -1.45 -2.51 1.24", "N 1.44 2.51 1.24", "N -2.90 0.00 1.24"]}, {"charge": -1, "method": "HSE06", "net_spin_μB": 0, "structure": "One C lies on a site of N, with 1 Si at 1.77 Å and 3 W at 2.08 Å. From it, that site's other neighbours are 1 N at 2.49 Å.", "Bader_charges_e": ["C -1.83"], "one_electron_levels_in_the_gap_eV": {"HSE06": [], "r²SCAN+rVV10 with spin–orbit coupling": []}, "charge_correction_eV": 1.12, "nearest_atoms": ["C 0.00 0.00 1.24", "Si 0.00 0.00 3.01", "W 0.00 -1.67 0.00", "W 1.44 0.83 0.00", "W -1.44 0.83 0.00", "N 0.00 0.00 -1.25", "N 1.46 -0.84 3.53", "N 0.00 1.69 3.53", "N -1.46 -0.84 3.53", "N 1.45 -2.51 1.25", "N 2.89 0.00 1.25", "N 1.44 2.51 1.25", "N -1.45 2.51 1.25", "N -2.90 0.00 1.25", "N -1.45 -2.51 1.25"]}], "run_times": ["r²SCAN+rVV10 single point in our DFT code (112 atoms): 21 s on 4 vCPUs (AMD EPYC).", "r²SCAN+rVV10 rough relaxations of the search, up to eight in turn, in our DFT code, 13 runs (112 atoms): 61 to 6,709 s each on 4 vCPUs (AMD EPYC 9755).", "relaxations with a learned potential, and not DFT (112 atoms): 4 s on one shared H100.", "relaxations with the learned potential PET-MAD, and not DFT (112 atoms): 199 s on 16 vCPUs (AMD EPYC).", "r²SCAN+rVV10 single point in our DFT code, 4 runs (252 atoms): 49 to 173 s each on 16 vCPUs (AMD EPYC, Intel Xeon 6975P-C).", "r²SCAN+rVV10 relaxation in our DFT code, 6 runs (252 atoms): 196 to 444 s each on 16 vCPUs (AMD EPYC 9755, Intel Xeon 6975P-C, Intel Xeon Platinum 8375C).", "HSE06 single point in our DFT code (252 atoms): 15 s on one H200.", "HSE06 relaxation in our DFT code, 2 runs (252 atoms): 15 to 23 s each on one H100.", "HSE06 search for a lower electronic state in our DFT code, 2 runs (252 atoms): 70 to 74 s each on one H100.", "r²SCAN+rVV10 search for a lower electronic state in our DFT code, 2 runs (252 atoms): 458 to 527 s each on 16 vCPUs (AMD EPYC 9755, Intel Xeon 6975P-C).", "screened hybrid single point in our DFT code (252 atoms): 31 s on one H200.", "screened hybrid single point with a search for a lower electronic state in our DFT code, 2 runs (252 atoms): 70 to 146 s each on one H100.", "rev-vdW-DF2 single point in our DFT code (252 atoms): 57 s on 16 vCPUs (AMD EPYC).", "rev-vdW-DF2 relaxation with a search for a lower electronic state in our DFT code, 2 runs (252 atoms): 155 to 508 s each on 16 vCPUs (AMD EPYC 9755).", "r²SCAN+rVV10 spin–orbit single point in our DFT code (252 atoms): 18 s on one H200.", "r²SCAN+rVV10 spin–orbit single point with a search for a lower electronic state in our DFT code, 2 runs (252 atoms): 28 to 52 s each on one H100."]}